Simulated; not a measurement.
{"formula": "Li3CuNp2Se6", "space_group": "C2/m", "property": "effective masses", "method": {"name": "r²SCAN without spin–orbit coupling or phonons, as the bare bands' conductivity masses, averaged over each edge's carriers at 300 K", "program": "The DFT code and BoltzTraP2 26.3.1"}, "notes": ["A carrier's mass is the harmonic mean over directions.", "The distance to the next band is the least at one k-point, among the states within 0.1 eV of the edge.", "The moments are held in their order, which a real crystal may have lost at 300 K. Another order, even of nearly the same energy, can halve or double a heavy mass.", "In reality an actinide's 5f bands are much changed by spin–orbit coupling and by correlation, which are left out, so the figures for any edge that is made of them are only a rough guide.", "The remaining notes are on the crystal's structure and ground state.", "A partly filled 5f shell has several states in r²SCAN, and a calculation can end in one that is up to 0.1 eV per atom above the lowest, with another gap and another ranking of the magnetic orders.", "The ground state's moments on neptunium are the spins alone, without the orbital moments that spin–orbit coupling brings. The real moments on neptunium, and their order, may be quite different, or they may vanish.", "r²SCAN puts the filled 5f levels of neptunium too high and the empty ones too low, so the real gap may be much wider than r²SCAN's.", "r²SCAN can choose the wrong magnetic order, or give one to a crystal that really has none."], "caution": "Some of these results are doubtful; see the notes after them.", "values": {"electron_mass_mₑ": 17, "electron_masses_by_direction_mₑ": {"at 5° from a": 13, "along b": 14, "at 5° from the normal to the ab plane": 37}, "electron_density_of_states_mass_mₑ": 28, "effective_density_of_conduction_states_at_300_K_per_cm3": 3.7e+21, "distance_to_the_next_conduction_band_of_its_spin_eV": 0.0, "hole_mass_mₑ": 3.2, "hole_masses_by_direction_mₑ": {"at 13° from the normal to the ab plane": 2.2, "at 13° from a": 3.2, "along b": 5.3}, "hole_density_of_states_mass_mₑ": 4.9, "effective_density_of_valence_states_at_300_K_per_cm3": 2.7e+20, "distance_to_the_next_valence_band_of_its_spin_eV": 0.0}, "structure": {"cell": {"a": 6.896, "b": 11.956, "c": 6.861, "beta": 109.52}, "sites": [["Li", "2a", 0, 0, 0], ["Li", "4g", 0, 0.3326, 0], ["Cu", "2d", 0, 0.5, 0.5], ["Np", "4h", 0, 0.1666, 0.5], ["Se", "4i", 0.2549, 0, 0.7493], ["Se", "8j", 0.2469, 0.3359, 0.7493]], "relaxed_in": "r²SCAN", "starting_structure": "a calculated one from the Alexandria database"}, "ground_state": {"method": "r²SCAN", "program": "dft", "energy_above_hull_meV_per_atom": 59, "magnetic_order": "antiferromagnetic"}, "notes_on_the_results": {"notes": ["The gap of these bands, 0.63 eV, is well under HSE06's, 1.54, so their edges may be other states than the real ones, or have other shapes.", "The magnetic cell is twice as large as the crystal's primitive cell. That folds the bands, so the next band can be the same one, brought from another wavevector."], "on_the_method": {"known_error": "We have no test on magnets or on bands as narrow as its electrons' and holes', whose masses depend strongly on the functional, and whose real carriers often hop as small polarons."}}, "run_times": {"this_property": ["r²SCAN single point with band energies, 7 runs (24 atoms, 80 k-points, spin-polarised): from 5.9 min (bands at 1 k-point) to 14 min (bands at 244 k-points) on 16 vCPUs (Intel Xeon), summing to 70 min.", "BoltzTraP2, band interpolation and Boltzmann transport (24 atoms, 24 bands, 521 irreducible k-points): 28 s on 4 vCPUs (AMD EPYC).", "Together these used 19 vCPU-hours."]}}